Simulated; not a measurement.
{"formula": "Pb2Ge(SeO3)4", "space_group": "P2_1/c", "property": "Bader charges", "method": {"name": "r²SCAN, with Bader's analysis of the density", "program": "our DFT code", "known_error": "In our tests on over 100 crystals, our DFT code's and VASP's mean charges of an element differed by 0.01 e in the median, and by about 0.3 e at most, in perchlorates, where our DFT code's match a calculation with all the electrons."}, "notes": ["A Bader charge is not an oxidation state: in a salt it's usually smaller, and in an alloy it also counts how the atoms share the space.", "Our own script averages the atoms' charges, and gives any maximum of the density on a bond between two like atoms of a non-metal or metalloid to those atoms.", "The values leave out spin–orbit coupling.", "The remaining notes are on the crystal's structure and ground state.", "The gap in r²SCAN is typically 20 to 30% too narrow, by our tests.", "With spin–orbit coupling a gap in r²SCAN is usually too narrow, so it needn't be nearer the real one than the gap without."], "caution": "The crystal's structure or ground state is in some doubt; see the notes after the results.", "values": {"mean_charges_e": {"Pb": 1.48, "Ge": 2.57, "Se": 2.08, "O": -1.16}, "mean_basin_volumes_Å3": {"Pb": 22.2, "Ge": 6.1, "Se": 14.8, "O": 14.0}}, "structure": {"cell": {"a": 9.014, "b": 6.69, "c": 9.313, "beta": 96.36}, "sites": [["Pb", "4e", 0.4618, 0.2372, 0.0966], ["Ge", "2a", 0, 0, 0], ["Se", "4e", 0.1586, 0.1888, 0.2949], ["Se", "4e", 0.2389, 0.6894, 0.1317], ["O", "4e", 0.0338, 0.1176, 0.8236], ["O", "4e", 0.127, 0.1921, 0.1069], ["O", "4e", 0.1685, 0.6669, 0.4841], ["O", "4e", 0.3229, 0.1916, 0.813], ["O", "4e", 0.3475, 0.6373, 0.7246], ["O", "4e", 0.3711, 0.5624, 0.0487]], "relaxed_in": "r²SCAN", "starting_structure": "a calculated one from the Materials Project"}, "ground_state": {"method": "r²SCAN", "program": "our DFT code", "energy_above_hull_meV_per_atom": 0, "magnetic_order": "none"}, "notes_on_the_results": {"notes": ["The remaining notes are on the crystal's structure and ground state.", "The ground state's band edges weren't searched for again with spin–orbit coupling, so its gap with that may be too wide."]}, "run_times": {"this_property": ["Our DFT code, r²SCAN single point with Bader charges (38 atoms, 72 k-points): 30 s on 16 vCPUs (AMD EPYC)."]}}